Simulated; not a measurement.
{"formula": "Y2NiAg", "space_group": "Amm2", "property": "orbital make-up of the electronic states", "method": {"name": "r²SCAN, with Löwdin's projections of the states", "program": "our DFT code", "known_error": "In our tests on 61 crystals, our DFT code and VASP agreed within 0.05 eV on a centre and 1 point on a share nine times in ten, but another choice of orbitals often changes a share by 10 to 60% of itself, and typically moves a centre by 0.1 eV, or by 0.3 for an early metal's d and 0.7 for a metal's p."}, "notes": ["Our DFT code projects the states on free atoms' orbitals, made orthogonal by Löwdin's method, and our own script averages over energy, so counts and shares are approximate.", "A shell's centre is the mean energy of the middle 80% of its filled states, over all its element's atoms, and its marks are the means around their 10% and 90% points. Its count includes its share of the bonds, so a formally empty shell has one too.", "Energies are from the Fermi level, and states are counted down to −12 eV, or −17 for Y 4d. A shell may have gaps between its marks, so its centre is a mean and needn't be a level. Weight in a distant band can pull a mark far out, and the centre too.", "Densities of states are of both spins, and are converged to about 5%, except beside narrow peaks and in dips. Those at the Fermi level are averaged over about 0.1 eV, so beside a steep edge they take in its tail.", "The rest of the states lies in shells that aren't named, such as most elements' outer s, or in no orbital, as between the atoms. Most metals' empty p shells aren't projected on, so their neighbours' counts and shares take in part of that weight.", "The d shell of Y is wide enough to take in part of the neighbours' states, so its weight in the filled states and at the Fermi level can be too high."], "structure": {"cell": {"a": 4.535, "b": 3.779, "c": 10.44}, "sites": [["Y", "2a", 0, 0, 0], ["Y", "2b", 0.5, 0, 0.2792], ["Ni", "2a", 0, 0, 0.718], ["Ag", "2b", 0.5, 0, 0.5646]], "relaxed_in": "r²SCAN", "starting_structure": "a calculated one from the Alexandria database"}, "values": {"filled_shells": {"Y 4d": {"electrons_per_atom": 2.1, "centre_eV": -1.78, "lower_mark_eV": -4.7, "upper_mark_eV": -0.3}, "Ni 3d": {"electrons_per_atom": 8.9, "centre_eV": -1.61, "lower_mark_eV": -2.1, "upper_mark_eV": -1.1}, "Ag 4d": {"electrons_per_atom": 9.7, "centre_eV": -5.74, "lower_mark_eV": -5.9, "upper_mark_eV": -5.4}}, "states_at_the_fermi_level_per_eV_per_atom": 0.59, "mean_states_per_eV_per_atom_in_ranges_from_the_fermi_level": {"−1.5 to 0 eV": 0.98, "−0.3 to 0 eV": 0.64, "0 to 0.3 eV": 0.74, "0 to 1.5 eV": 0.96}, "shares_at_the_fermi_level_percent": {"Y 4d": 64, "Ni 3d": 11, "Ag 4d": 2, "the rest": 23}, "states_at_the_fermi_level_per_eV_per_atom_of_its_element": {"Y 4d": 0.75, "Ni 3d": 0.26, "Ag 4d": 0.035}}, "ground_state": {"method": "r²SCAN", "program": "our DFT code", "energy_above_hull_meV_per_atom": 58, "magnetic_order": "none"}, "notes_on_the_results": {"notes": ["Within 1.5 eV of the Fermi level the density of states, per eV and atom and averaged over about 0.1 eV, is highest (3.89) at the lower end of that range. Within 1.5 eV of the Fermi level it is lowest (0.56) at −0.90 eV."]}, "run_times": {"this_property": ["Our DFT code, r²SCAN single point with density of states (4 atoms, 800 k-points, 5,415-point k-mesh for the density of states): 49 s on 16 vCPUs (Intel Xeon)."]}}